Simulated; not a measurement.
{"formula": "PdCuAu2", "space_group": "P4/mmm", "property": "optical response and colour of a metal", "method": {"name": "r²SCAN", "program": "dft", "known_error": "In our tests on 21 metals, its reflectance near 633 nm missed the measured one by 4 percentage points in the median, but by 19 to 28 in copper, TiN and AuAl₂, and in an earlier test by 38 in VN."}, "notes": ["The spectrum is that of independent particles, without local fields or spin–orbit coupling. The free electrons' damping isn't calculated, but taken as 0.1 eV. The transitions between bands are smeared by 0.1 eV, and their lifetimes, which would smooth peaks and dips, are left out.", "A reflectance is a flat surface's at normal incidence, and the colour is that of its mirror reflection in daylight. They and ε are means over polarisations. The film is free-standing and has that mean ε, and the sunlight is AM1.5G. The sphere is far smaller than the wavelength, and a value for a range is a mean over photon energy.", "r²SCAN puts the filled d bands of Cu and Au too high, so any transitions from them begin too low, in a true metal by some tenths of an eV.", "The lowest plasmon is taken as the first energy at which ε₁ rises through zero with an ε₂ under 2, or under 5 if that zero is sharp."], "structure": {"cell": {"a": 2.933, "c": 7.132}, "sites": [["Pd", "1a", 0, 0, 0], ["Cu", "1b", 0, 0, 0.5], ["Au", "2h", 0.5, 0.5, 0.2669]], "relaxed_in": "r²SCAN", "starting_structure": "a calculated one from the Alexandria database"}, "values": {"unscreened_plasma_energy_of_free_electrons_eV": 6.76, "least_unscreened_plasma_energy_over_polarisations_eV": 6.63, "polarisation_of_plasmon_and_onset": "none, as they are those of the mean ε", "lowest_plasmon_eV": null, "interband_onset_eV": null, "reflectance_percent": {"450 nm": 53, "550 nm": 62, "633 nm": 66, "650 nm": 66}, "permittivity_at_633_nm": {"ε1": -9.9, "ε2": 14}, "interband_ε2": {"0.5 eV": 48, "0.75 eV": 36, "1 eV": 29, "1.25 eV": 22, "1.5 eV": 16, "2 eV": 13, "3 eV": 9.3, "5 eV": 5.0}, "plasmonic_quality_−ε1/ε2_at_633_nm": 0.7, "colour_CIELAB": {"L*": 83, "a*": 1, "b*": 8, "C*": 8}, "sunlight_absorbed_by_an_opaque_piece_percent": 30, "daylight_through_a_10_nm_film_percent": 32, "width_of_hyperbolic_range_eV": 0.0, "absorption_of_a_small_sphere_in_water_um2_per_um3": {"400 to 700 nm": 23, "700 to 1350 nm": 4.2}, "mean_interband_ε2_from_800_to_2500_nm": 28}, "ground_state": {"method": "r²SCAN", "program": "dft", "energy_above_hull_meV_per_atom": 13, "magnetic_order": "none"}, "notes_on_the_results": {"notes": ["The free electrons' plasma energy is 6.76 eV (6.6 across c and 7.0 along c). The mean ε₁ first rises through zero at 5.62 eV, but with an ε₂ of 4.6 that is too damped to count as a plasmon. With such a loss a zero counts only if its width is under a fifth of its energy, and this one's width is more than that energy. The mean ε has no plasmon up to 24 eV.", "The mean ε₂ of the transitions between bands is already over 1 at 0.3 eV, the lowest energy that is looked at, so no onset is given.", "At 633 nm, depending on the polarisation, it reflects 67% across c and 62% along c, a contrast of 5 points.", "The absorption of a small sphere of it in water has no strong, clear peak between 0.5 and 5 eV, but rises to 80 μm² per μm³ by 5 eV. The sphere's plasmon needs ε₁ near −3.5 and a small ε₂.", "From 7.12 eV to 7.78 eV, ε₁ is negative for one polarisation and positive for another, and that is the widest of several such stretches. But to count as hyperbolic it has to be larger in size than ε₂ in both, and no such range is 0.05 eV wide. Within that stretch it comes nearest at 7.52 eV, where ε is −0.09 + 3.6i across c and 0.67 + 3.9i along c."]}, "run_times": {"this_property": ["r²SCAN single point with independent-particle optics (4 atoms, 968 k-points, 484-point k-mesh for the optics, 64 bands, k·p interpolation between the k-points): 43 s on 4 vCPUs (Intel Xeon)."]}}